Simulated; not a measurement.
{"formula": "Ca2ZnSi2O7", "space_group": "P-42_1m", "property": "the electronic and static permittivities, Born charges and optical vibrations at Γ", "method": {"name": "the dielectric response, starting from the crystal as relaxed in r²SCAN0", "program": "our DFT code", "run_in": "r²SCAN0", "as_run": ["Our DFT code calculated the response to a field and the vibrations at Γ by perturbation theory in r²SCAN0, for the relaxed crystal. The force constants come from a coarser k-mesh than usual, and are corrected by the change that r²SCAN shows between the two."], "by_quantity": ["birefringence: r²SCAN0, of the electrons alone, at long wavelengths; in size", "refractive index: r²SCAN0, of the electrons alone, at long wavelengths"], "in_general": "Perturbation theory gives the electronic permittivity and, except in most magnets, the Born charges. Where it can't take the ground state's functional, another stands in. Harmonic vibrations give the ions' part. Against measurements, r²SCAN's electronic permittivity was typically 5% off (HSE06's 2%), at worst 31% high or 66% low, and the top frequency 3%. Across 120 crystals, r²SCAN's static permittivity was typically 4% off below 20, and 21% above. Our DFT code gives the electrons' response and force constants. A repeat uses VASP. Our own scripts take slopes where runs give only forces or Berry phases, impose symmetry and sum rules, find the modes, and apply Gonze and Lee's formulas."}, "notes": ["Our DFT code calculated the response to a field and the vibrations at Γ by perturbation theory in r²SCAN0, for the relaxed crystal. The force constants come from a coarser k-mesh than usual, and are corrected by the change that r²SCAN shows between the two."], "structure": {"cell": {"a": 7.779, "c": 4.975}, "sites": [["Ca", "4e", 0.1683, 0.6683, 0.497], ["Zn", "2a", 0, 0, 0], ["Si", "4e", 0.3593, 0.8593, 0.0665], ["O", "2c", 0, 0.5, 0.8174], ["O", "4e", 0.3584, 0.8584, 0.7474], ["O", "8f", 0.0822, 0.1857, 0.7808]], "relaxed_in": "r²SCAN0", "starting_structure": "a measured one from the Crystallography Open Database"}, "values": {"electronic_permittivity": 2.68, "static_permittivity": 10.2, "refractive_index": 1.638, "birefringence": 0.008, "lowest_optical_vibration_at_Γ_in_cm⁻¹": 53, "highest_vibration_at_Γ_without_the_longitudinal_shift_in_cm⁻¹": 1059, "highest_vibration_at_Γ_with_the_longitudinal_shift_in_cm⁻¹": 1125}, "notes_on_the_results": {"notes": ["Electronic permittivity ε∞, with the ions held: 2.69 in the plane of a and b and 2.67 along c, with a mean of 2.68. Well below the gap and above the vibrations, the mean gives a refractive index of 1.638, and the birefringence is 0.008, with the lower index for a field along c.", "Born charges in e, as means over directions: Ca +2.40 (principal values +2.17, +2.36 and +2.67), Zn +2.01 (principal values +1.66, +2.18 and +2.18), Si +2.91, O1 −1.91 (principal values −2.83, −1.54 and −1.37), O2 −1.76 (principal values −2.19, −1.62 and −1.46), O3 −1.80 (principal values −2.20, −1.69 and −1.51).", "Static permittivity, with the ions free and the cell held: 11.9 in the plane of a and b and 6.90 along c, with a mean of 10.2. Of the 7.56 that the ions add to the mean, 3.72 comes from the vibration at 127 cm⁻¹ (kinetic energy 45% Ca, 33% O and 15% Zn). The lowest vibration that adds 0.1 or more is at 70 cm⁻¹ (51% O, 24% Ca and 17% Zn), and adds 0.21. The polar vibrations' mean frequency, weighted by what each adds and taken over inverse squares, is 151 cm⁻¹.", "Optical vibrations at Γ, without the longitudinal shift, run from 53 to 1059 cm⁻¹, and number 69. The lowest one's kinetic energy is 48% Ca and 47% O, and the highest one's 74% O and 25% Si. With the field that a long polar wave brings, the highest frequency in any direction is 1125 cm⁻¹, and that vibration's kinetic energy is 52% O and 48% Si."]}, "run_times": {"this_calculation": ["Our DFT code, r²SCAN0 DFPT Γ-point phonons with their ground state (24 atoms, 16 k-points): 18 min on 16 vCPUs (AMD EPYC).", "Our DFT code, r²SCAN DFPT Γ-point phonons with their ground state, 2 runs (24 atoms): 19 s (16 k-points) and 36 s (45 k-points) on 16 vCPUs (AMD EPYC).", "Our DFT code, r²SCAN0 single point (24 atoms, 8 k-points): 13 s on 16 vCPUs (AMD EPYC).", "Our DFT code, r²SCAN0 DFPT permittivity and Born charges with their ground state (24 atoms, 8 k-points): 2.2 min on 16 vCPUs (AMD EPYC).", "Together these used 5.7 vCPU-hours."]}}